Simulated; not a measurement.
{"formula": "PaTe2At2", "space_group": "C2/m", "property": "magnetic ground state among collinear orders", "method": {"name": "r²SCAN+rVV10", "program": "dft", "known_error": "On compounds of Ce, Yb and the actinides in our tests, it told rightly whether a magnet has a net moment or is an antiferromagnet in 29 of 41, and gave moments to 30 of 43 that have no magnetic order."}, "notes": ["The moments are spins alone, and a site's is that within a sphere whose radius is about 0.4 of its atom's shortest bond.", "The values with spin–orbit coupling rest on a further run, with no atom moved and the spins started along c. All the others leave it out.", "Nearly all the compounds of At from which the hull is built are copies of like elements' compounds, so a missing competing phase is likelier than usual.", "Few compounds of Pa have been made, so a missing competing phase is likelier than usual.", "Spin–orbit coupling, left out unless a result names it, is strong in At. In our r²SCAN tests it raised four astatides' formation energies by 0.2 eV per At atom, lowered KAtF₄'s by as much, and narrowed the astatides' gaps by up to 0.9 eV.", "A partly filled 5f shell has several states in r²SCAN, and a calculation can end in one that is up to 0.1 eV per atom above the lowest, with another gap and another ranking of the magnetic orders. In our tests, r²SCAN's volumes for metals with moments on uranium, plutonium or americium ran from 6% too small to 15% too large."], "caution": "Some of these results are doubtful; see the notes after them.", "structure": {"cell": {"a": 7.72, "b": 14.15, "c": 7.858, "beta": 110.68}, "sites": [["Pa", "4g", 0, 0.1356, 0], ["Te", "4i", 0.1307, 0, 0.3394], ["Te", "4i", 0.3426, 0, 0.1223], ["At", "8j", 0.2331, 0.2058, 0.7452]], "relaxed_in": "r²SCAN+rVV10", "starting_structure": "a guess, made by putting other elements into another crystal's structure, with its cell estimated from like compounds, by learned potentials and a fit to DFT's volumes"}, "values": {"magnetic_order": "antiferromagnetic", "kind_of_order_is_decided_in_this_method": false, "net_moment_μB_per_formula_unit": 0.0, "site_moments_μB": {"Pa": [0.96, -0.96]}, "with_spin_orbit": {"sizes_of_spin_moments_μB": {"Pa": 0.81}}, "without_it_on_the_same_k_points": {"sizes_of_spin_moments_μB": {"Pa": 0.96}}}, "ground_state": {"method": "r²SCAN+rVV10", "program": "dft", "energy_above_hull_meV_per_atom": 10}, "notes_on_the_results": {"notes": ["By their coarse meshes of k-points, the list's energies can be several meV off.", "The moments on protactinium are the spins alone, without the orbital moment, which opposes the spin and is usually as large or larger. The real moments on protactinium, and their order, may be quite different, and in many such metals they vanish.", "The magnetic order is undecided, since the lowest states are too close to rank with confidence. One of them has a net moment of 1.0 μB per formula unit, and the values are for another. Spins are parallel out to 3.84 Å, and opposed in half of the Pa–Pa pairs at 5.04 Å. The spins form (1 1 −1) layers 1.6 to 4.3 Å apart, two up and two down.", "This is the lowest state found from 14 collinear starts. The list's distances and energies, per Pa, are from rougher runs with fewer k-points, on the structure to which parallel spins first relaxed. With the two compared states relaxed and with the full k-points, this state lies 1.1 meV per Pa below parallel spins. The order that is lowest in the list ends 0.3 meV per Pa above this one. The list leaves out further states, from +8.5 up.", "Parallel spins gain 14.3 meV per Pa by a distortion that changes the crystal's symmetry, to which an opposed order led, and the comparison allows for that. Much of that gain may come from another filling of the f orbitals, and not from the atoms' moves.", "In its magnetic order, a distortion strains the crystal by up to 0.2% and shifts atoms by up to 0.04 Å, which is averaged out in the structure that is given. Before that averaging, Pa has 4 Te at 3.10 to 3.18 Å.", "In r²SCAN+rVV10, a gap as narrow as this crystal's is often half the real one, or less."]}}